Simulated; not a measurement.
{"formula": "MgZn3Se4", "space_group": "P-43m", "property": "quasiparticle band gap", "method": {"name": "G₀W₀ from r²SCAN, without phonons or spin–orbit coupling, but for the values that name the coupling", "program": "dft", "known_error": "In our tests on 44 semiconductors without heavy atoms, none an oxide, G₀W₀ from r²SCAN missed the measured band gap by 0.15 eV on average, and was more often too wide."}, "notes": ["For the gap with spin–orbit coupling, each band edge is moved as the coupling moves it in r²SCAN.", "Excitons absorb light below this gap: by some tens of meV in a covalent semiconductor, by up to several tenths of an eV in an oxide, and by 1 to 4 eV where molecular ions or separate groups, such as NO₂⁻ or VO₄³⁻, hold them.", "The DFT code gives the quasiparticle levels, and our own scripts extrapolate them in plane waves and k-points and interpolate them onto a denser mesh of k-points."], "structure": {"cell": {"a": 5.738}, "sites": [["Mg", "1a", 0, 0, 0], ["Zn", "3c", 0, 0.5, 0.5], ["Se", "4e", 0.2562, 0.2562, 0.2562]], "relaxed_in": "r²SCAN", "starting_structure": "an ordered model of a disordered alloy, made by putting other elements into a structure from the Materials Project or the Crystallography Open Database and relaxing it with the learned potential PET-OMat"}, "values": {"band_gap_eV": 3.06, "gap_type": "direct", "valence_top_at": "Γ", "conduction_bottom_at": "Γ", "least_direct_gap_eV": 3.06, "numerical_error_eV": 0.06, "quasiparticle_weight_at_valence_top": 0.78, "quasiparticle_weight_at_conduction_bottom": 0.81, "gap_between_the_same_states_in_r²SCAN_eV": 2.13, "gap_between_the_same_states_with_bare_exchange_eV": 8.6, "band_gap_with_spin_orbit_eV": 2.94, "least_direct_gap_with_spin_orbit_eV": 2.94}, "ground_state": {"method": "r²SCAN", "program": "dft", "energy_above_hull_meV_per_atom": 14, "band_gap_eV": 2.13, "magnetic_order": "none"}, "notes_on_the_results": {"notes": ["On 54 k-points, with the screening and the empty bands cut off at 100 eV, G₀W₀'s gap is an unconverged 3.02 eV. Extrapolating the mesh, from 27 and 54 points, changes that by +0.03 eV. Extrapolating the basis, by runs with harder PAW files and cutoffs of up to 260 eV on a coarser mesh, and by a remainder that is fitted to higher cutoffs in small cells, changes it by +0.01 eV. The numerical error is about ±0.06 eV, mostly from the basis."]}, "run_times": {"this_property": ["G₀W₀@r²SCAN quasiparticle energies with their ground state, 6 runs (8 atoms): from 8 s (4 k-points, 484 bands, 100 eV screening cutoff) to 40 s (4 k-points, 1,865 bands, 260 eV screening cutoff) on 4 vCPUs, summing to 2.1 min.", "r²SCAN single point with band energies (8 atoms, 54 k-points, bands at 6 k-points): 6 s on 4 vCPUs (Intel Xeon 6975P-C).", "r²SCAN+SOC single point with band energies (8 atoms, 54 k-points, with a search for the band edges over many further k-points): 11 s on 4 vCPUs (AMD EPYC 9R05).", "Together these used 9.6 vCPU-minutes."]}}